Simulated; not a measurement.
{"formula": "Sc3Ir7Si4", "space_group": "C2/m", "property": "electric field gradients and quadrupole couplings", "method": {"name": "r²SCAN", "program": "dft", "known_error": "These runs use's own PAW data, which differ from the ground state's."}, "notes": ["The gradients are for atoms at rest. Vzz is the tensor's principal value of largest size. A coupling is the size of eQVzz/h, for the isotope's tabulated quadrupole moment Q (Stone, IAEA, INDC(NDS)-0833, 2021). A site's number counts its element's sites in the structure's order.", "Spin–orbit coupling is left out, which can move the gradients at and beside Ir. In our tests it moved some heavy elements' by next to nothing, and Bi's in Bi₂Se₃ by over half."], "caution": "Some of these results are doubtful; see the notes after them.", "structure": {"cell": {"a": 14.646, "b": 3.925, "c": 8.906, "beta": 123.61}, "sites": [["Sc", "2a", 0, 0, 0], ["Sc", "4i", 0.3303, 0, 0.3357], ["Ir", "2c", 0, 0, 0.5], ["Ir", "4i", 0.1639, 0, 0.4251], ["Ir", "4i", 0.3047, 0, 0.9566], ["Ir", "4i", 0.4943, 0, 0.7238], ["Si", "4i", 0.1127, 0, 0.8339], ["Si", "4i", 0.3311, 0, 0.7235]], "relaxed_in": "r²SCAN", "starting_structure": "a guess, made by putting other elements into another crystal's structure, and relaxing or resizing it with learned potentials"}, "values": {"sites": {"Sc1": {"Vzz_1e21_V_per_m2": -3.75, "asymmetry": 0.42, "isotope": "45Sc", "quadrupole_coupling_size_MHz": 19.9, "highest_NQR_line_MHz": 4.19}, "Sc2": {"Vzz_1e21_V_per_m2": -0.52, "asymmetry": 0.03, "isotope": "45Sc", "quadrupole_coupling_size_MHz": 2.75, "highest_NQR_line_MHz": 0.589}, "Ir1": {"Vzz_1e21_V_per_m2": 16.0, "asymmetry": 0.52, "Vzz_axis": "at 66° to its shortest bond (to Si)", "isotope": "191Ir", "quadrupole_coupling_size_MHz": 317, "highest_NQR_line_MHz": 165}, "Ir2": {"Vzz_1e21_V_per_m2": 15.5, "asymmetry": 0.43, "Vzz_axis": "at 56° to its shortest bond (to Si)", "isotope": "191Ir", "quadrupole_coupling_size_MHz": 305, "highest_NQR_line_MHz": 157}, "Ir3": {"Vzz_1e21_V_per_m2": -18.6, "asymmetry": 0.34, "Vzz_axis": "at 84° to its shortest bond (to Si)", "isotope": "191Ir", "quadrupole_coupling_size_MHz": 367, "highest_NQR_line_MHz": 187}, "Ir4": {"Vzz_1e21_V_per_m2": 10.9, "asymmetry": 0.94, "Vzz_axis": "at 33° to its shortest bond (to Si)", "isotope": "191Ir", "quadrupole_coupling_size_MHz": 216, "highest_NQR_line_MHz": 123}, "Si1": {"Vzz_1e21_V_per_m2": 2.45, "asymmetry": 0.03}, "Si2": {"Vzz_1e21_V_per_m2": -2.62, "asymmetry": 0.09}}}, "ground_state": {"method": "r²SCAN", "program": "dft", "energy_above_hull_meV_per_atom": 0, "magnetic_order": "none"}, "notes_on_the_results": {"notes": ["By Löwdin's projections in the DFT code, Ir1's d orbitals hold 8.07 electrons, and dxy + dx²−y² − (dxz + dyz)/2 − dz² is −0.07, with z along the axis of Vzz; Ir2's d orbitals hold 8.11 electrons, and dxy + dx²−y² − (dxz + dyz)/2 − dz² is −0.11, with z along the axis of Vzz; Ir3's d orbitals hold 8.15 electrons, and dxy + dx²−y² − (dxz + dyz)/2 − dz² is +0.07, with z along the axis of Vzz. These counts move charge from anions to cations, so they compare only between sites with like neighbours, and to about 0.03 electron. A positive imbalance makes Vzz more positive, but uneven p orbitals, which aren't counted, often outweigh it.", "The gradient at Ir1, Ir2, Ir3 and Ir4 is less sure than the known error says.", "At Sc1, Sc2, Si1 and Si2, a coarser mesh of k-points may change the gradient by up to a quarter, or by 0.04 × 10²¹ V/m² where it is small.", "Where the asymmetry is near 1, Vzz's sign and axis say little."]}, "run_times": {"this_property": ["r²SCAN single point with electric field gradients (14 atoms, 960 k-points): 74 s on 16 vCPUs (Intel Xeon).", "r²SCAN single point with electric field gradients on a coarser k-mesh as a check (14 atoms, 432 k-points): 46 s on 4 vCPUs (Intel Xeon).", "r²SCAN single point (14 atoms, 432 k-points): 30 s on 16 vCPUs (AMD EPYC).", "Together these used 31 vCPU-minutes."]}}